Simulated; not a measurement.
{"formula": "TbB3O6", "space_group": "Pbcn", "property": "refractive index and optical absorption", "method": {"name": "r²SCAN by independent particles, moved to HSE06's gap, without excitons, local fields, phonons or spin–orbit coupling", "program": "our DFT code", "known_error": "We have no test with 4f electrons held in the core, and in our tests on 54 other crystals with direct gaps over 1.2 eV, it missed the refractive index measured below the gap by 3% on average."}, "notes": ["The 4f electrons of Tb are held in the core, so every transition from or to them is missing, and the real crystal can absorb light below these onsets.", "The onsets share the error of HSE06's gap. In our tests on 19 crystals other than halides to which it gave over 6 eV, HSE06 missed the measured gap, mostly an edge of absorption, by 0.65 eV on average, and was usually too narrow.", "Coordinates of k are in the reciprocal axes of the conventional cell.", "The remaining notes are on the crystal's structure and ground state.", "A real form can lie above another if it is made at high pressure or temperature. DFT can also misrank two forms, as r²SCAN puts rutile above anatase, and hcp Co above bcc.", "Tb is calculated as trivalent, with its 4f electrons held in the core, so their moment and levels are left out. Its PAW file is pslibrary's, regenerated with an added f projector that was set by agreement with VASP.", "Tb's filled 4f level can really lie above the anions' bands, and narrow the gap greatly.", "The gap in r²SCAN is usually too narrow, unless a real 4f level lies inside it."], "caution": "The crystal's structure or ground state is in some doubt; see the notes after the results.", "structure": {"cell": {"a": 8.268, "b": 6.089, "c": 7.761}, "sites": [["Tb", "4c", 0, 0.0091, 0.25], ["B", "4c", 0, 0.5118, 0.25], ["B", "8d", 0.1841, 0.3829, 0.5061], ["O", "8d", 0.0811, 0.3586, 0.3663], ["O", "8d", 0.1162, 0.3398, 0.6679], ["O", "8d", 0.1607, 0.0605, 0.9933]], "relaxed_in": "r²SCAN", "starting_structure": "a calculated one from the Materials Project"}, "values": {"refractive_index_at_long_wavelengths": 1.72, "electronic_permittivity": 2.95, "refractive_index_at_589_nm": 1.73, "refractive_index_at_589_nm_by_polarisation": {"along a": 1.74, "along b": 1.71, "along c": 1.74}, "birefringence_at_long_wavelengths": 0.03, "birefringence_at_589_nm": 0.031, "abbe_number": 75, "onset_of_direct_absorption_at_1_per_μm_eV": 7.54, "onset_above_band_gap_eV": 0.32, "onset_of_direct_absorption_at_10_per_μm_eV": 8.1, "direct_absorption_at_589_nm_per_μm": 0, "efficiency_of_an_ideal_solar_cell_0.5_μm_thick_by_direct_absorption_percent": 0.0}, "ground_state": {"method": "r²SCAN", "program": "our DFT code", "energy_above_hull_meV_per_atom": 26, "magnetic_order_without_4f_moments": "none"}, "notes_on_the_results": {"notes": ["Every transition is moved up by 1.25 eV, which makes the least direct gap 7.28 eV, as in HSE06. The band gap in HSE06 is 7.22 eV, and without phonons nothing is absorbed between the two.", "The transition across r²SCAN's least direct gap, at a point near k = (0.11, 0, 0), is weak: its Kane energy 2|p|²/m is 0.02 eV, as a mean over polarisations (0.07 along a, 0.00 along b and 0.00 along c). The first transition at that point whose mean Kane energy is 1 eV or more lies 0.78 eV higher.", "Some polarisation reaches 1 per μm at 7.48 eV, and at 7.98 eV all of them do, a spread of 0.50 eV. By axis, it is first reached at 7.52 eV along a, 7.98 eV along b and 7.48 eV along c.", "Up to 14 eV, the mean ε₂, smoothed by 0.1 eV, has peaks of 3.9 at 10.0 eV and 3.7 at 11.0 eV.", "The remaining notes are on the crystal's structure and ground state.", "The crystal lies 26 meV per atom above another structure of this formula, one from the Materials Project in space group Pnma."]}, "run_times": {"this_property": ["Our DFT code, HSE06 single point with band energies (40 atoms, 3×3×3 k-mesh, bands at 8 k-points): 6.5 min on 16 vCPUs (AMD EPYC).", "Our DFT code, r²SCAN single point with independent-particle optics (40 atoms, 48 k-points, 24-point k-mesh for the optics, 234 bands, k·p interpolation between the k-points): 2.4 min on 4 vCPUs (AMD EPYC).", "Our DFT code, r²SCAN single point with independent-particle optics (40 atoms, 48 k-points, 1 k-point for the optics, 90 empty bands): 45 s on 4 vCPUs (AMD EPYC).", "Together these used 1.9 vCPU-hours."]}}